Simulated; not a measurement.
{"formula": "La4As3", "space_group": "I-43d", "property": "vacancy", "of": {"defect": "As vacancy", "charge": 0}, "method": {"name": "r²SCAN+rVV10 supercell, relaxed in a fixed cell", "program": "dft", "known_error": "In 25 pure metals the vacancy's energy was 0.3 eV from the measured one on average and up to 1.1 eV off; no alloy or metallic compound was checked, and of magnetic compounds only two oxides, whose O vacancies were 0.3 and 0.9 eV too high."}, "notes": ["It is in a supercell of 56 atoms that repeats every 13.0 Å.", "Its cell was run without spin, so no moment was looked for.", "In the compound the chemical potential of As is at most its element's, and wherever it is lower, the vacancy costs less by as much."], "values": {"formation_energy_with_its_atom_put_in_its_element_eV": 4.47, "the_same_with_no_atom_moved_eV": 4.55, "element_as": "grey As (space group R-3m)", "change_of_net_moment_muB": null}, "structure": {"cell": {"a": 9.18}, "sites": [["La", "16c", 0.0678, 0.0678, 0.0678], ["As", "12a", 0.375, 0, 0.25]], "relaxed_in": "r²SCAN+rVV10", "starting_structure": "a calculated one from the Materials Project"}, "ground_state": {"method": "r²SCAN+rVV10", "program": "dft", "energy_above_hull_meV_per_atom": 21, "magnetic_order": "none"}, "notes_on_the_results": {"notes": ["Relaxing moves the nearest atoms: 8 La by 0.03 Å outwards on average.", "A learned potential (PET-OMat) gave DFT its first guess, and found no other low minimum by pushing the atoms around this vacancy."]}, "run_times": {"this_property": ["The learned potential PET-OMat, relaxations of a supercell with a vacancy (55 atoms, 1 defect position): 44 s on 16 vCPUs (AMD EPYC).", "r²SCAN+rVV10 relaxation in a fixed cell, 2 runs (16 k-points): 28 s (56 atoms, 4 steps) and 51 s (55 atoms, 5 steps) on 16 vCPUs.", "r²SCAN+rVV10 single point, 3 runs: from 22 s (14 atoms, 500 k-points) to 4.2 min (55 atoms, 5×5×5 k-mesh) on 16 vCPUs (Intel Xeon), summing to 5.6 min.", "r²SCAN+rVV10 single point (14 atoms, 4×4×4 k-mesh): 17 s on 4 vCPUs (Intel Xeon).", "Together these used 2.1 vCPU-hours.", "Its runs, timed or not, include those on the perfect crystal, but not any shared ones behind its element's energy."]}}